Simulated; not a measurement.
{"formula": "SrMg4Ag", "space_group": "Pmma", "property": "plasma frequency and Fermi velocity", "method": {"name": "r²SCAN", "program": "The DFT code and BoltzTraP2 26.3.1", "known_error": "In our tests on 28 metals, its plasma frequencies missed the measured ones by 13% in the median and were mostly too high, most of all in the magnets Fe and FeSn, at 1.7 and 2.6 times the measured."}, "notes": ["BoltzTraP2 interpolated the bands from 5544 irreducible k-points. The sums over the Fermi surface are at 300 K, without spin–orbit coupling. The plasma frequency is Drude's, unscreened. All electrons are taken to have one mean free path λ, which isn't calculated. Correlations that make electrons heavier are left out."], "structure": {"cell": {"a": 8.881, "b": 4.45, "c": 7.905}, "sites": [["Sr", "2e", 0.25, 0, 0.3982], ["Mg", "2a", 0, 0, 0], ["Mg", "2f", 0.25, 0.5, 0.0439], ["Mg", "4j", 0.0623, 0.5, 0.7071], ["Ag", "2e", 0.25, 0, 0.8041]], "relaxed_in": "r²SCAN", "starting_structure": "a calculated one from the Alexandria database"}, "values": {"plasma_frequency_eV": 4.59, "rms_fermi_velocity_1e5_m_per_s": 6.65, "resistivity_times_mean_free_path_1e-16_ohm_m2": 16.8, "lowest_plasma_frequency_eV": 3.24, "highest_plasma_frequency_eV": 5.36, "resistivity_times_mean_free_path_along_best_axis_1e-16_ohm_m2": 12.7, "resistivity_times_mean_free_path_along_worst_axis_1e-16_ohm_m2": 28.1}, "ground_state": {"method": "r²SCAN", "program": "dft", "energy_above_hull_meV_per_atom": 17, "magnetic_order": "none"}, "notes_on_the_results": {"notes": ["The plasma frequency is 5.36 eV along b, 4.88 along a and 3.24 along c, with a root mean square of 4.59. On their own k-mesh, these sums have 0.47 states per eV and atom at the Fermi level.", "The resistivity times λ is 12.7 × 10⁻¹⁶ Ω m² along b, 15.5 along a and 28.1 along c, with a harmonic mean of 16.8."]}, "run_times": {"this_property": ["r²SCAN single point with band energies, 15 runs (12 atoms, 160 k-points): from 9 s (bands at 60 k-points) to 45 s (bands at 1,386 k-points) on 16 vCPUs (AMD EPYC), summing to 6.5 min.", "BoltzTraP2, band interpolation and Boltzmann transport, 5 runs (12 atoms, 7 bands): from 4 s (60 irreducible k-points) to 23 s (2,040 irreducible k-points) on 4 vCPUs (AMD EPYC), summing to 49 s.", "BoltzTraP2, band interpolation and Boltzmann transport (12 atoms, 7 bands, 5,544 irreducible k-points): 2.0 min on 32 vCPUs (AMD EPYC).", "Together these used 2.9 vCPU-hours."]}}